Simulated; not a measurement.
{"material": "amorphous Ti₇₂Ta₁₄Te₁₄ oxide", "family": "optical oxide films and glasses", "design": {"base": "Ti", "second": "Ta", "second_percent": 14, "third": "Te", "third_percent": 14, "fourth": null, "fourth_percent": 0}, "nominal_atomic_percent": {"O": 67.43, "Ta": 4.56, "Te": 4.56, "Ti": 23.45}, "method": "The learned potential PET-MAD-S 1.6 cooled 6 melts of about 99 atoms (starting temperature 2700 to 3100 K) at 60 to 69 K/ps, with its pressure corrected to DFT's, to 45% of their starting temperature, and then to 300 K in a few ps. r²SCAN+rVV10 then relaxed each glass's atoms and volume at 0 K. Springs kept the hot anions from pairing. So fast a quench leaves more disorder than a real glass has, and the composition may really crystallise or unmix. VASP then calculated the cells in r²SCAN+rVV10 at one k-point, without spin. A cell counts as relaxed if no force is over 0.15 eV/Å. A learned potential proposes how the ions follow a strain or a field, and directions in which it slides are pinned. That can leave one cell's modulus a fifth too high. The moduli are Voigt's averages, an upper bound. Neighbours are counted within 1.32 times the cation's usual distance to its three nearest anions, and their means are over the cations. The mean bond length averages each kind of bond's median. The formation energy is from the elements' crystals and molecules, whose runs had their own cutoff and k-meshes, with no correction. The electrons' responses are plain r²SCAN's. The spectrum is of independent electrons on a finer mesh, with the empty bands raised by HSE06's shift. Tauc's line is fitted where α is 30,000 to 200,000 per cm, and no gap is given where it ends well below the cells' lowest transitions. The index is at 633 nm, from ε∞ in a finite field, with that spectrum's dispersion.", "check_against_measurements": {"summary": "Against measurements on dense films and bulk glasses of oxides and oxynitrides, this method's mean error, and its root-mean-square error in a change, were: density 1% low and 5% (45 cases); Young's modulus 18% low and 21% (29 cases); index 1% high and 3% (34 cases); dielectric constant κ 3% low and 37% (76 cases); Tauc gap 13% low and 23% (31 cases, and 1 with no value). Over amorphous materials of all sorts, they were 1% high and 2% for 50 bond lengths, and 1% high and 13% for 53 coordination numbers. No formation energy or thermal conductivity was compared.", "properties": {"density": {"bar": "met", "least_change_taken_as_resolved": "12%"}, "Young's modulus": {"bar": "missed, with an error in a change of 21% (23% among films), against a bar of 11% and 64% for predicting no change", "least_change_taken_as_resolved": "26%"}, "refractive index": {"bar": "missed, with an error in a change of 4.1% among films, against a bar of 3.5% and 19% for predicting no change", "least_change_taken_as_resolved": "7%"}, "dielectric constant κ": {"bar": "missed, with an error in a change of 37% (45% among films), against a bar of 15% and 90% for predicting no change", "least_change_taken_as_resolved": "57%"}, "Tauc gap": {"bar": "missed, with an error in a change of 23%, against a bar of 9% and 39% for predicting no change", "least_change_taken_as_resolved": "26%"}, "mean bond length": {"bar": "missed, with an error in a change of 2.7% among films, against a bar of 2% and 22% for predicting no change", "least_change_taken_as_resolved": "4%"}, "mean coordination number": {"bar": "missed, with an error in a change of 13% (15% among films), against a bar of 10% and 69% for predicting no change", "least_change_taken_as_resolved": "17%"}}}, "density_g_per_cm3": {"mean": 4.878, "standard_error": 0.066, "cells": 6}, "youngs_modulus_gpa": {"mean": 112.256, "standard_error": 3.196, "cells": 4}, "refractive_index": {"mean": 2.343, "standard_error": 0.029, "cells": 4}, "static_dielectric_constant": {"mean": 28.256, "standard_error": 1.916, "cells": 4}, "tauc_gap_ev": {"mean": 3.86, "standard_error": 0.104, "cells": 4}, "mean_coordination": {"mean": 5.399, "standard_error": 0.078, "cells": 6}, "mean_bond_length_angstrom": {"mean": 1.944, "standard_error": 0.006, "cells": 6}, "formation_energy_ev_per_atom": {"mean": -2.95, "standard_error": 0.019, "cells": 6}, "reuss_lower_bound_on_youngs_modulus_gpa": 104.496, "neighbours": {"O": {"Ta": {"number": 0.396, "median_distance_angstrom": 1.983}, "Te": {"number": 0.273, "median_distance_angstrom": 1.935}, "Ti": {"number": 1.942, "median_distance_angstrom": 1.937}}, "Ta": {"O": {"number": 6.077, "median_distance_angstrom": 1.983}}, "Te": {"O": {"number": 3.893, "median_distance_angstrom": 1.935}}, "Ti": {"O": {"number": 5.576, "median_distance_angstrom": 1.937}}}, "spectrum": {"note": "Near and below the gap it includes the defect states that so fast a quench leaves.", "photon_energy_ev": [2.9, 3.4, 3.9, 4.4, 4.9, 5.4, 5.9, 6.4, 6.9], "epsilon_2": [0.0, 0.0, 0.107, 0.993, 3.504, 5.85, 6.612, 6.456, 6.024]}, "notes_on_the_results": {"remarks": ["Cell 2 gave no elastic constants. They came out unstable, which this method's noise can cause.", "Cell 5 gave no elastic constants. They came out unstable, which this method's noise can cause.", "HSE06's highest filled and lowest empty levels at Γ, which may be a defect's, lie 3.50, 3.85, 3.92, 4.11 eV apart in the cells. It puts the six levels on each side of the gap 1.12 eV further apart, on average, than r²SCAN does.", "Tauc's line is fitted to the cells' mean r²SCAN spectrum of independent electrons, raised by that much, where α is 30,000 to 200,000 cm⁻¹. α first reaches 10,000 cm⁻¹ at 3.95 eV and 100,000 cm⁻¹ at 4.50 eV.", "The cells' own indices are 2.393, 2.387, 2.316, 2.272, and those cells' mean density is 4.856 g/cm³."]}, "run_times": ["melt and quench on the learned potential PET-MAD-S 1.6 (with VASP's single points, to correct its pressure), 6 runs (98 to 101 atoms): 5,532 to 7,278 s each on 4 vCPUs (AMD EPYC).", "r²SCAN+rVV10 relaxation in VASP, 6 runs (98 to 101 atoms): 608 to 3,008 s each on 16 vCPUs (AMD EPYC).", "r²SCAN response to a field in VASP, 4 runs (98 to 101 atoms): 1,251 to 1,910 s each on 16 vCPUs (AMD EPYC, Intel Xeon).", "r²SCAN+rVV10 force constants in VASP, 4 runs (98 to 101 atoms): 485 to 988 s each on 16 vCPUs (AMD EPYC, Intel Xeon).", "r²SCAN+rVV10 elastic constants in VASP, 4 runs (98 to 101 atoms): 881 to 1,637 s each on 16 vCPUs (AMD EPYC, Intel Xeon).", "HSE06 levels in VASP, 4 runs (98 to 101 atoms): 207 to 288 s each on 16 vCPUs (AMD EPYC, Intel Xeon).", "r²SCAN optical spectrum in VASP, 4 runs (98 to 101 atoms): 610 to 878 s each on 16 vCPUs (AMD EPYC).", "r²SCAN+rVV10 elastic constants in VASP, with no result, 2 runs: 898 to 1,762 s each on 16 vCPUs (AMD EPYC)."]}